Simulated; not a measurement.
{"about": "The threshold displacement energy is the least kinetic energy that one atom of a crystal has to be given for a defect to be left behind. It decides which ions and electrons damage the crystal in plasma etching, ion implantation and electron microscopy, and it depends strongly on the direction of the kick.", "case": "Mg, bonded to 6 O, in MgO (rock salt structure), kicked in one direction (about 3° off [2 1 1], 37° from pointing at a bonded neighbour)", "series": ["Displacing Mg, bonded to 6 O, in MgO (rock salt structure), as the kick's direction (indexed in cubic axes) changes", "Displacing an atom A, bonded to 6 X, in crystals AX of the rock salt structure, with the kick's direction fixed (about 3° off [2 1 1], 37° from pointing at a bonded neighbour), as the crystal changes"], "method": "Born–Oppenheimer molecular dynamics in r²SCAN, in VASP (plane waves to 400 eV, the PAW files Mg, O_GW_new, the Γ point alone, no spin, and Gaussian smearing of 0.1 eV), in a cell of 184 atoms at the lattice constants of r²SCAN. One atom of the relaxed crystal is given the kick, and our own velocity Verlet integrator moves the atoms on VASP's forces. Friction on the half of the atoms that lie farthest from the kick stands in for the rest of the crystal. A trajectory ends once every atom is back on a site of its own element, though not necessarily its first one, or once the damage has stopped changing. What is left is then relaxed, and counts as damage if an atom is still out of place and the cell lies over 0.5 eV above the perfect one. The kick is raised in strides of 20%, or more while no atom gets far, and the first stride that leaves damage is halved. Where an atom first went over 1.8 bonds and came back, at under two thirds of the threshold, the kicks 9.5% on either side are tried too.", "limits": "The nuclei are classical and start at rest, with no thermal or zero-point motion, which would blur the threshold. The electrons stay in their lowest state without spin, so excited states and doping play no part. The cell as a whole is neutral, though a vacancy and an interstitial in it can take opposite charges. Damage counts as lasting if it's still there at the end, however small the barrier to its healing, so much of it may not survive at room temperature. A stronger kick doesn't always leave more damage, and a narrow window of damage can be missed between the kicks that were tried, or below them.", "tests_of_the_method": "The cell's size, the friction and the rules for ending a trajectory were tested without DFT, on 180 thresholds in eight classical models of Si, diamond, SiC, GaN, CdTe, quartz and MgO, against longer runs in cells of about 4,000 atoms with no friction, and with the damage relaxed in both. Of the thresholds for any damage, 60% were the same and 86% within 20%, but 8% differed by over a factor of 1.5, and those for a vacancy and an interstitial did about as well. In the same models a search in steps of 9.5% found a lower window of damage in a tenth of the cases, a median 30% lower. The PAW files' errors at short range are from two free atoms' energy in r²SCAN, in VASP at 400 eV, less that with all electrons, in PySCF. Of 24 relaxed vacancy–interstitial pairs that were drawn at random (in Al2O3, AlN, GaAs, Ge, MgO, Si3N4, SiC, SiGe, SiO2), and run for 0.5 ps at about 250 K, 24 lasted. ", "lab_check": "In oxides this method missed its check against measurements. It sets r²SCAN's least threshold for a vacancy and an interstitial, over 10 to 16 directions, against one study's least threshold for each atom, as measured by irradiation with electrons: Al in Al2O3, 16.4 against 18 eV (−9%, Radiation Effects 74, 181 (1983)); O in Al2O3, 21.6 against 76 eV (−72%, Radiation Effects 74, 181 (1983)); O in MgO, 19.7 against 49 eV (−60%, J. Chem. Phys. 90, 807 (1989)). Other measurements for O in Al2O3 run from 40 to 90 eV. The median error is 60%, against a pass mark of 25%. Of the 3 pairs whose measured values differ by a factor of 1.5 or more, 3 are in the right order, against a mark of 80%, and the error in their log ratios is 81% of those ratios' size, against a mark of 50%. That is 3 of the 6 atoms that were planned, and the rest were left out for their cost and their little use in chips. Our damage may be among any element and has to last only a picosecond or less, whereas a measurement is put down to one element, and sees only defects that last far longer. The cause of the miss isn't known. These lowest pairs were each run for 0.5 ps at about 280 K and at 890 K. That of O in Al2O3 healed in one of its two runs, but the next lowest, at 23.7 eV, lasted, as did the other two.", "crystal_in_r²SCAN": {"name": "MgO (rock salt structure)", "axes_in_which_directions_are_indexed_Å": {"a": [4.195, 0.0, 0.0], "b": [0.0, 4.195, 0.0], "c": [0.0, 0.0, 4.195]}, "volume_per_atom_Å³": 9.23, "masses_Da": {"Mg": 24.3, "O": 16.0}, "shortest_distance_between_the_supercell's_images_Å": 12.9, "the_struck_atom's_bonds_Å": {"O": [2.1, 2.1, 2.1, 2.1, 2.1, 2.1]}, "the_struck_atom's_Bader_charge": 1.66, "mean_Bader_charges": {"Mg": 1.66, "O": -1.66}}, "direction": {"name": "about 3° off [2 1 1], 37° from pointing at a bonded neighbour", "unit_vector": [0.796, 0.398, 0.455], "atoms_near_its_line": [{"element": "O", "ahead_Å": 0.84, "aside_Å": 1.92}, {"element": "O", "ahead_Å": 0.96, "aside_Å": 1.87}, {"element": "O", "ahead_Å": 1.67, "aside_Å": 1.27}, {"element": "Mg", "ahead_Å": 2.51, "aside_Å": 1.59}, {"element": "Mg", "ahead_Å": 2.63, "aside_Å": 1.38}, {"element": "O", "ahead_Å": 3.46, "aside_Å": 1.11}, {"element": "O", "ahead_Å": 4.3, "aside_Å": 1.88}]}, "threshold_displacement_energy_in_r²SCAN": {"for_any_lasting_damage": {"eV": 53.8, "between_eV": [51.4, 56.3]}, "for_a_vacancy_and_an_interstitial": {"eV": 53.8, "between_eV": [51.4, 56.3]}, "about": "Each is the middle of the two kicks that it lies between. The second needs an empty site: one that is left over when as many sites as possible are each given an atom of their own, within 0.8 of their shortest bond, or 0.65 for an atom of another element that has a nearer site. The second is usually sought up to three times the first, or 153 eV. The first also counts switched bonds and swapped atoms, if they cost over 0.5 eV. Either counts damage among any of the crystal's elements, and not only the struck one."}, "kicks_tried_in_r²SCAN": [{"kick_eV": 11.9, "outcome": "no damage: the crystal healed", "farthest_move_of_the_struck_atom_Å": 1.63, "most_kinetic_energy_of_another_atom_eV": 1.5, "fs": 121, "steps": 44, "drift_in_energy_as_percent_of_the_kick": 1.7}, {"kick_eV": 14.3, "outcome": "no damage: the crystal healed", "farthest_move_of_the_struck_atom_Å": 1.81, "most_kinetic_energy_of_another_atom_eV": 1.8, "fs": 122, "steps": 46, "drift_in_energy_as_percent_of_the_kick": 1.4}, {"kick_eV": 17.2, "outcome": "no damage: the crystal healed", "farthest_move_of_the_struck_atom_Å": 1.97, "most_kinetic_energy_of_another_atom_eV": 2.1, "fs": 98, "steps": 40, "drift_in_energy_as_percent_of_the_kick": 0.8}, {"kick_eV": 20.6, "outcome": "no damage: the crystal healed", "farthest_move_of_the_struck_atom_Å": 2.1, "most_kinetic_energy_of_another_atom_eV": 2.5, "fs": 105, "steps": 46, "drift_in_energy_as_percent_of_the_kick": 0.8}, {"kick_eV": 24.8, "outcome": "no damage: the crystal healed", "farthest_move_of_the_struck_atom_Å": 2.24, "most_kinetic_energy_of_another_atom_eV": 4.4, "fs": 114, "steps": 55, "drift_in_energy_as_percent_of_the_kick": 0.6}, {"kick_eV": 29.7, "outcome": "no damage: the crystal healed", "farthest_move_of_the_struck_atom_Å": 2.37, "most_kinetic_energy_of_another_atom_eV": 7.1, "fs": 140, "steps": 72, "drift_in_energy_as_percent_of_the_kick": 0.6}, {"kick_eV": 35.7, "outcome": "no damage: the crystal healed", "farthest_move_of_the_struck_atom_Å": 2.53, "most_kinetic_energy_of_another_atom_eV": 10.7, "fs": 144, "steps": 82, "drift_in_energy_as_percent_of_the_kick": 0.4}, {"kick_eV": 42.8, "outcome": "no damage: the crystal healed", "farthest_move_of_the_struck_atom_Å": 2.79, "most_kinetic_energy_of_another_atom_eV": 14.9, "fs": 149, "steps": 91, "drift_in_energy_as_percent_of_the_kick": 0.7}, {"kick_eV": 51.4, "outcome": "no damage: the crystal healed", "farthest_move_of_the_struck_atom_Å": 3.28, "most_kinetic_energy_of_another_atom_eV": 19.5, "fs": 194, "steps": 119, "drift_in_energy_as_percent_of_the_kick": 1.1}, {"kick_eV": 56.3, "outcome": "damage (empty sites: 1 O; atoms between sites or sharing one: 2 O)", "farthest_move_of_the_struck_atom_Å": 3.59, "most_kinetic_energy_of_another_atom_eV": 21.8, "stored_energy_eV": 10.05, "fs": 547, "steps": 200, "drift_in_energy_as_percent_of_the_kick": 0.8}, {"kick_eV": 61.6, "outcome": "damage (empty sites: 1 Mg; atoms between sites or sharing one: 1 Mg and 2 O)", "farthest_move_of_the_struck_atom_Å": 3.87, "most_kinetic_energy_of_another_atom_eV": 24.0, "stored_energy_eV": 18.71, "fs": 274, "steps": 129, "drift_in_energy_as_percent_of_the_kick": 0.3}], "course_of_the_weakest_damaging_kick_in_r²SCAN": {"kick_eV": 56.3, "columns": ["fs", "the struck atom's distance from its site, Å", "its kinetic energy, eV", "the cell's potential energy, eV"], "rows": [[3.19, 0.67, 53.08, 3.19], [4.81, 0.99, 48.53, 7.48], [7.05, 1.42, 41.82, 12.42], [10.08, 1.94, 36.33, 14.71], [15.51, 2.7, 10.47, 29.49], [22.87, 3.1, 3.83, 24.4], [33.93, 3.48, 1.49, 33.15], [51.24, 3.42, 0.62, 38.66], [76.84, 3.32, 0.24, 39.36], [116.6, 3.59, 0.04, 34.75], [171.35, 3.53, 0.04, 32.75], [257.59, 3.22, 2.1, 23.87], [385.67, 2.92, 0.19, 19.13]], "highest_potential_energy": {"eV": 40.68, "as_percent_of_the_kick": 72, "fs": 63.2, "the_struck_atom's_distance_from_its_site_Å": 3.28}, "most_kinetic_energy_of_another_atom": {"element": "O", "eV": 21.8, "fs": 19.4}, "closest_approaches_Å": {"Mg–Mg": 1.58, "Mg–O": 1.2, "O–O": 1.34}, "error_of_the_PAW_files_for_two_free_atoms_that_close_as_percent_of_the_kick": {"Mg–Mg": -0.5, "Mg–O": 0.9, "O–O": 0.1}}, "what_it_leaves_in_r²SCAN": {"kick_eV": 56.3, "the_struck_atom_ends": "on another site of its own element, 3.0 Å from its start", "empty_sites": [{"element": "O", "from_the_struck_atom's_site_Å": 3.63}], "atoms_out_of_place": 2, "those_atoms": [{"atom": "another O (number 3)", "moved_Å": 2.42, "nearest_site": "O", "from_that_site_Å": 0.71, "from_the_nearest_empty_site_or_its_periodic_image_Å": 4.47, "shares_that_site_with_number": 79, "neighbours_Å": [["O", 1.42], ["Mg", 1.92], ["Mg", 1.92], ["Mg", 1.92]]}, {"atom": "another O (number 79)", "moved_Å": 0.71, "nearest_site": "O", "from_that_site_Å": 0.71, "from_the_nearest_empty_site_or_its_periodic_image_Å": 5.81, "shares_that_site_with_number": 3, "neighbours_Å": [["O", 1.42], ["Mg", 1.92], ["Mg", 1.92], ["Mg", 1.92]]}], "atoms_that_took_a_like_atom's_site": 3, "stored_energy_eV": 10.05, "stored_as_percent_of_the_kick": 18}, "energies_by_method": {"about": "Single points in VASP, without spin, on the r²SCAN structures from the kick of 56.3 eV, each less the perfect cell's energy in the same method. They show how far the methods agree on the energies behind the threshold, and aren't thresholds themselves.", "potential_energy_of_its_highest_frame": {"r²SCAN": {"eV": 40.68}, "PBEsol": {"eV": 38.84, "percent_over_r²SCAN": -4.5}, "RPBE": {"eV": 40.83, "percent_over_r²SCAN": 0.4}, "HSE06": {"eV": 40.03, "percent_over_r²SCAN": -1.6}, "with_other_settings": {"r²SCAN on four k-points": {"eV": 40.69, "percent_over_r²SCAN": 0.0}, "r²SCAN at 900 eV, with the PAW files Mg_pv, O_h_GW": {"eV": 41.34, "percent_over_r²SCAN": 1.6}}, "the_methods_agree_on_its_sign": true}, "energy_stored_in_the_relaxed_damage": {"r²SCAN": {"eV": 10.05}, "PBEsol": {"eV": 9.31, "percent_over_r²SCAN": -7.4}, "RPBE": {"eV": 9.8, "percent_over_r²SCAN": -2.5}, "HSE06": {"eV": 9.67, "percent_over_r²SCAN": -3.8}, "with_other_settings": {"r²SCAN on four k-points": {"eV": 10.1, "percent_over_r²SCAN": 0.4}, "r²SCAN at 900 eV, with the PAW files Mg_pv, O_h_GW": {"eV": 10.15, "percent_over_r²SCAN": 1.0}}, "the_methods_agree_on_its_sign": true}, "spin": "In r²SCAN, a start from parallel moments on the atoms around the damage finds no lower state with spin."}, "projectiles_from_r²SCAN's_threshold_for_any_damage": {"about": "The least energy with which each could hand a free atom of this element 53.8 eV, in one head-on collision. These aren't a real ion's thresholds: it loses energy on its way in and pushes on several atoms at once, but in a compound can hand on more by way of another element's atom.", "ions_eV": {"H": 352.0, "He": 111.0, "B": 63.1, "F": 54.6, "Ar": 57.2, "As": 72.7, "Xe": 102.0}, "electron_keV": 422.0}, "structures": {"about": "Lengths are in Å, positions are Cartesian, and atoms are counted from 0.", "primitive_cell": {"symbols": ["Mg", "O"], "cell": [[0.0, 2.0975, 2.0975], [2.0975, 0.0, 2.0975], [2.0975, 2.0975, 0.0]], "positions": [[0.0, 0.0, 0.0], [2.0975, 2.0975, 2.0975]]}, "struck_atom_of_the_primitive_cell": 0, "supercell_in_primitive_vectors": [[5, -2, -3], [3, 3, -2], [4, -2, 2]], "struck_atom_of_the_supercell": {"number": 0, "starts_at": [0.0, 0.0, 0.0]}, "supercell_after_the_kick_of_56.3_eV": {"symbols": ["Mg", "O", "Mg", "O", "Mg", "O", "Mg", "O", "Mg", "O", "Mg", "O", "Mg", "O", "Mg", "O", "Mg", "O", "Mg", "O", "Mg", "O", "Mg", "O", "Mg", "O", "Mg", "O", "Mg", "O", "Mg", "O", "Mg", "O", "Mg", "O", "Mg", "O", "Mg", "O", "Mg", "O", "Mg", "O", "Mg", "O", "Mg", "O", "Mg", "O", "Mg", "O", "Mg", "O", "Mg", "O", "Mg", "O", "Mg", "O", "Mg", "O", "Mg", "O", "Mg", "O", "Mg", "O", "Mg", "O", "Mg", "O", "Mg", "O", "Mg", "O", "Mg", "O", "Mg", "O", "Mg", "O", "Mg", "O", "Mg", "O", "Mg", "O", "Mg", "O", "Mg", "O", "Mg", "O", "Mg", "O", "Mg", "O", "Mg", "O", "Mg", "O", "Mg", "O", "Mg", "O", "Mg", "O", "Mg", "O", "Mg", "O", "Mg", "O", "Mg", "O", "Mg", "O", "Mg", "O", "Mg", "O", "Mg", "O", "Mg", "O", "Mg", "O", "Mg", "O", "Mg", "O", "Mg", "O", "Mg", "O", "Mg", "O", "Mg", "O", "Mg", "O", "Mg", "O", "Mg", "O", "Mg", "O", "Mg", "O", "Mg", "O", "Mg", "O", "Mg", "O", "Mg", "O", "Mg", "O", "Mg", "O", "Mg", "O", "Mg", "O", "Mg", "O", "Mg", "O", "Mg", "O", "Mg", "O", "Mg", "O", "Mg", "O", "Mg", "O", "Mg", "O", "Mg", "O"], "cell": [[-10.4877, 4.1951, 6.2926], [2.0975, 2.0975, 12.5853], [0.0, 12.5853, 4.1951]], "positions": [[2.1, -0.01, 2.09], [2.18, 4.12, 4.19], [-0.01, 2.07, 2.07], [0.41, 5.88, 3.79], [0.01, 6.28, 1.95], [2.09, 8.38, 4.19], [-2.11, 2.09, 4.2], [0.0, 4.2, 6.28], [0.01, 4.04, 4.18], [2.09, 6.29, 6.28], [0.0, 2.09, 6.31], [2.1, 4.2, 8.38], [-4.21, 4.19, 4.2], [-2.17, 6.3, 6.37], [-2.24, 6.31, 4.21], [-0.01, 8.47, 6.37], [-0.01, 8.54, 4.21], [2.1, 10.49, 6.29], [-2.1, 4.21, 6.3], [0.0, 6.29, 8.43], [-0.02, 6.31, 6.44], [2.1, 8.39, 8.4], [0.0, 4.18, 8.4], [2.1, 6.29, 10.48], [-6.29, 4.2, 6.29], [-4.21, 6.29, 8.41], [-4.22, 6.3, 6.32], [-2.11, 8.4, 8.41], [-2.11, 8.4, 6.3], [0.0, 10.51, 8.42], [-0.01, 10.51, 6.32], [2.1, 12.57, 8.4], [-4.19, 4.19, 8.39], [-2.1, 6.29, 10.5], [-2.12, 6.3, 8.42], [0.0, 8.4, 10.49], [-0.01, 8.42, 8.42], [2.1, 10.49, 10.49], [-2.1, 4.19, 10.49], [0.0, 6.29, 12.58], [0.0, 6.29, 10.49], [2.1, 8.39, 12.55], [-0.01, 4.19, 12.58], [2.1, 6.21, 14.6], [-8.38, 6.29, 6.27], [-6.27, 8.39, 8.38], [-6.29, 8.39, 6.29], [-4.19, 10.49, 8.39], [-4.2, 10.49, 6.29], [-2.1, 12.59, 8.4], [-2.11, 12.59, 6.3], [-0.01, 14.64, 8.4], [-10.49, 4.2, 6.28], [-6.27, 6.27, 10.5], [-6.28, 6.29, 8.39], [-4.19, 8.39, 10.5], [-4.19, 8.39, 8.39], [-2.1, 10.49, 10.5], [-2.1, 10.5, 8.4], [0.0, 12.59, 10.5], [0.0, 12.58, 8.4], [2.1, 14.67, 10.5], [-6.28, 4.19, 10.49], [-4.19, 6.29, 12.59], [-4.19, 6.28, 10.5], [-2.1, 8.39, 12.59], [-2.1, 8.39, 10.49], [0.0, 10.49, 12.59], [0.0, 10.5, 10.5], [2.1, 12.58, 12.59], [-4.2, 4.19, 12.59], [-2.1, 6.29, 14.69], [-2.1, 6.29, 12.59], [0.01, 8.39, 14.69], [-0.01, 8.39, 12.58], [2.1, 10.48, 14.69], [-2.1, 4.2, 14.68], [0.01, 6.3, 16.78], [0.01, 6.29, 14.68], [1.69, 8.8, 17.18], [-8.38, 8.4, 8.38], [-6.25, 10.49, 10.49], [-6.26, 10.49, 8.36], [-4.19, 12.59, 10.49], [-4.19, 12.59, 8.39], [-2.1, 14.69, 10.49], [-8.36, 6.27, 10.5], [-6.28, 8.39, 12.59], [-6.26, 8.36, 10.48], [-4.19, 10.49, 12.59], [-4.19, 10.49, 10.49], [-2.1, 12.59, 12.59], [-2.1, 12.59, 10.49], [0.0, 14.68, 12.59], [-6.29, 6.29, 12.59], [-4.2, 8.39, 14.68], [-4.19, 8.39, 12.59], [-2.1, 10.49, 14.68], [-2.1, 10.49, 12.59], [0.0, 12.59, 14.68], [0.0, 12.58, 12.59], [2.1, 14.68, 14.67], [-4.2, 6.29, 14.68], [-2.14, 8.39, 16.78], [-2.11, 8.39, 14.67], [-0.08, 10.57, 16.79], [0.0, 10.49, 14.7], [2.09, 12.62, 16.78], [-8.39, 12.57, 8.39], [-6.29, 14.68, 10.49], [-6.29, 14.68, 8.39], [-4.2, 16.78, 10.49], [-8.24, 10.47, 10.47], [-6.3, 12.58, 12.58], [-6.28, 12.6, 10.49], [-4.19, 14.68, 12.58], [-4.19, 14.69, 10.49], [-2.1, 16.78, 12.59], [-8.39, 8.39, 12.57], [-6.29, 10.49, 14.68], [-6.28, 10.49, 12.59], [-4.2, 12.59, 14.68], [-4.19, 12.59, 12.59], [-2.1, 14.68, 14.68], [-2.1, 14.68, 12.59], [0.0, 16.78, 14.68], [-8.39, 6.29, 14.68], [-6.29, 8.39, 16.77], [-6.29, 8.39, 14.68], [-4.2, 10.49, 16.77], [-4.19, 10.49, 14.68], [-2.12, 12.61, 16.77], [-2.1, 12.59, 14.68], [-0.01, 14.69, 16.78], [0.0, 14.68, 14.68], [2.09, 16.76, 16.75], [-6.29, 6.29, 16.77], [-4.19, 8.39, 18.87], [-4.2, 8.39, 16.77], [-2.11, 10.5, 18.88], [-2.12, 10.52, 16.78], [-0.01, 12.61, 18.89], [-0.03, 12.61, 16.78], [2.09, 14.68, 18.88], [-8.38, 14.69, 10.48], [-6.28, 16.77, 12.58], [-8.41, 12.59, 12.59], [-6.29, 14.68, 14.68], [-6.29, 14.68, 12.59], [-4.19, 16.77, 14.69], [-8.38, 10.49, 14.69], [-6.29, 12.59, 16.77], [-6.29, 12.59, 14.68], [-4.2, 14.69, 16.78], [-4.19, 14.68, 14.68], [-2.1, 16.78, 16.78], [-8.39, 8.38, 16.77], [-6.28, 10.48, 18.85], [-6.29, 10.49, 16.77], [-4.18, 12.59, 18.86], [-4.2, 12.59, 16.77], [-2.1, 14.69, 18.88], [-2.11, 14.69, 16.78], [-0.01, 16.77, 18.88], [-8.39, 14.68, 14.69], [-6.29, 16.78, 16.78], [-8.39, 12.59, 16.77], [-6.29, 14.68, 18.87], [-6.29, 14.69, 16.78], [-4.2, 16.78, 18.88], [-8.38, 10.46, 18.85], [-6.21, 12.58, 20.89], [-6.26, 12.58, 18.85], [-4.19, 14.69, 20.98], [-4.19, 14.68, 18.87], [-2.1, 16.78, 20.98], [-8.39, 16.78, 16.78], [-6.29, 18.87, 18.88], [-8.39, 14.69, 18.87], [-6.29, 16.77, 20.97], [-6.29, 16.78, 18.88], [-4.2, 18.87, 20.97], [-8.39, 16.79, 20.96], [-6.29, 18.87, 23.06]]}}, "run_times": ["r²SCAN relaxation of the crystal's own cell in VASP (2 atoms): 17 s on 16 vCPUs (AMD EPYC).", "r²SCAN relaxation in VASP (184 atoms): 409 s on 32 vCPUs (AMD EPYC).", "a leg of a r²SCAN trajectory in VASP, 16 runs (184 atoms): 433 to 3,689 s each on 32 vCPUs (AMD EPYC, Intel Xeon).", "r²SCAN relaxation after a trajectory, in VASP, 2 runs (184 atoms): 345 to 686 s each on 32 vCPUs (AMD EPYC).", "single points in VASP (r²SCAN, PBEsol, RPBE), 3 runs (184 atoms): 186 to 213 s each on 32 vCPUs (AMD EPYC, Intel Xeon).", "single point in VASP (r²SCAN), 7 runs (184 atoms): 136 to 602 s each on 32 vCPUs (AMD EPYC, Intel Xeon).", "single points in VASP (r²SCAN, HSE06), 3 runs (184 atoms): 749 to 1,009 s each on 32 vCPUs (AMD EPYC).", "r²SCAN single point in VASP, with Bader's charges by critic2 (184 atoms): 137 s on 32 vCPUs (AMD EPYC)."]}